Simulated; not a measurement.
{"formula": "La4AgIn12", "space_group": "Im-3m", "property": "Bader charges", "method": {"name": "r²SCAN, with Bader's analysis of the density", "program": "our DFT code", "known_error": "In our tests on over 100 crystals, our DFT code's and VASP's mean charges of an element differed by 0.01 e in the median, and by about 0.3 e at most, in perchlorates, where our DFT code's match a calculation with all the electrons."}, "notes": ["Sites are numbered by element in the order of the structure's list, and are given only where an element's atoms differ by 0.05 e or more.", "A Bader charge is not an oxidation state: in a salt it's usually smaller, and in an alloy it also counts how the atoms share the space.", "Our own script averages the atoms' charges, and gives any maximum of the density on a bond between two like atoms of a non-metal or metalloid to those atoms.", "Electrons between the atoms, as in an electride, count as an atom's unless the density has a maximum there."], "values": {"mean_charges_e": {"La": 1.3, "Ag": -0.49, "In": -0.39}, "charges_of_unlike_sites_e": {"In1": -0.42, "In2": -0.37}, "mean_basin_volumes_Å3": {"La": 24.6, "Ag": 23.3, "In": 27.3}}, "structure": {"cell": {"a": 9.653}, "sites": [["La", "8c", 0.25, 0.25, 0.25], ["Ag", "2a", 0, 0, 0], ["In", "12d", 0.25, 0, 0.5], ["In", "12e", 0.2937, 0, 0]], "relaxed_in": "r²SCAN", "starting_structure": "a calculated one from the Alexandria database"}, "ground_state": {"method": "r²SCAN", "program": "our DFT code", "energy_above_hull_meV_per_atom": 1, "magnetic_order": "none"}, "run_times": {"this_property": ["Our DFT code, r²SCAN single point with Bader charges (17 atoms, 6×6×6 k-mesh): 35 s on 4 vCPUs (AMD EPYC)."]}}